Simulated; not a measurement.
{"material": "GaN with La on 16.7% of the cation sites, as a (0001) film at +2% biaxial strain", "wanted": "its permittivity, stiffness and piezoelectric constants", "series": ["GaN with 8 X on cation sites, in a cell of 48 formula units, as a film at +2% strain: the element X changes", "Wurtzites with 8 La on cation sites, in a cell of 48 formula units, as a film at +2% strain: the host changes", "GaN with n La on cation sites, in a cell of 48 formula units, as a film at +2% strain: the number n changes", "GaN with 8 La on cation sites, in a cell of 48 formula units, as a film: the strain changes"], "method": "Plane-wave PAW DFT in our DFT code, at 0 K, in a neutral periodic cell of 48 formula units, Ga40La8N48, with a smooth cutoff centred at 570 eV (510 in HSE06). Structures were searched with the learned potential PET-MAD, and relaxed on the forces of r²SCAN+rVV10. The cations are in one fixed quasi-random arrangement. The film is a bulk cell with no surfaces, whose plane is held at this strain from the same composition's stress-free wurtzite phase (positive is tensile). Its height is free. Values in r²SCAN, PBEsol and LDA are each relaxed again in that functional, on its own lattice. Gaps are between the last filled and the first empty level on four k-points that include Γ, after a search for lower electronic states, and HSE06's are on the r²SCAN+rVV10 structures. Optical permittivities and Born charges are by perturbation theory, on k-points that our DFT code refines. The ions' harmonic response, the stiffness and the Berry phases are by finite differences on a shifted 2×2×2 k-mesh.", "definitions": "Permittivities are relative and at fixed strain, stiffnesses are at fixed field, and piezoelectric constants are the proper ones. All are those of one domain, with no part from moving walls, hopping defects or a change of phase. Axis 3 is c, from a cation to the anion that it bonds along c, and the tensors are averaged about it. d33f = e33/C33 and e31f = e31 − e33·C13/C33 are a clamped film's, kt² = e33²/(e33² + ε₀·ε33·C33), and the sound speed is the longitudinal one at open circuit. Stiffnesses are the slopes of the stress in the strained state, and C13 is that of σ3. The effective polar frequency is that at which one vibration with all the Born charges' strength would give the ions' part of the permittivity. The shifts are means along axis 3, for a field or a strain along it, and linearity is tested only there. Coordinations are Hoppe's effective ones.", "known_errors": ["Mean errors of r²SCAN+rVV10 against measurements at room temperature, with marks that were set beforehand: undoped wurtzites' stiffness, 5% on 15 values (mark 10%); undoped wurtzites' piezoelectric constants, 17% on 6 values (mark 20%); undoped wurtzites' static permittivity, 8% on 5 values (mark 15%); d33 in wurtzite alloys other than AlScN, 57% on 4 values (mark 30%), which misses; their gain in d33, 37% on 6 changes with doping (mark 50%); wurtzites' optical permittivity, 12% on 11 values (mark 10%) and 37% on 5 changes with doping (mark 50%), which misses.", "For GaN alone, the sizes were off by these amounts: static permittivity +0 to +1% (2 values); stiffness −2 to +5% (5 values); optical permittivity +1% (1 value).", "Most alloys' measured values are films' or resonators', and laboratories differ by up to about half, so that error may not all be the method's. Strained films, GaN's piezoelectric constants and hosts other than AlN, GaN and ZnO weren't checked against measurements.", "Against denser k-meshes, in three alloys, the semilocal permittivities, stiffnesses and e33 moved by 0.2% at most, and the shears' e by under 2%.", "In 8 polar cells VASP, along our DFT code's patterns of shifts, differed on average by 12.6% in the ions' part of ε33, 1.2% in e33 and 0.3% in C33.", "In 12 nitride alloys, the standard deviation between two or three quasi-random arrangements was 0 to 8% in e33, 1 to 12% in d33f and 0 to 5% in ε33."], "phases": {"wurtzite": {"static_permittivity_33": {"r²SCAN+rVV10": 14.72, "r²SCAN": 14.87, "PBEsol": 15.83, "LDA": 15.25}, "static_permittivity_11": {"r²SCAN+rVV10": 13.41, "r²SCAN": 13.53, "PBEsol": 14.08, "LDA": 13.65}, "optical_permittivity_33": {"r²SCAN+rVV10": 6.3, "r²SCAN": 6.28, "PBEsol": 6.95, "LDA": 6.75}, "optical_permittivity_11": {"r²SCAN+rVV10": 6.36, "r²SCAN": 6.34, "PBEsol": 6.98, "LDA": 6.81}, "e33_C_per_m2": {"r²SCAN+rVV10": 1.16, "r²SCAN": 1.1, "PBEsol": 1.23, "LDA": 1.28}, "e31_C_per_m2": {"r²SCAN+rVV10": -0.36, "r²SCAN": -0.32, "PBEsol": -0.39, "LDA": -0.43}, "e15_C_per_m2": {"r²SCAN+rVV10": -0.34, "r²SCAN": -0.3, "PBEsol": -0.32, "LDA": -0.36}, "d33f_pm_per_V": {"r²SCAN+rVV10": 4.29, "r²SCAN": 4.12, "PBEsol": 4.91, "LDA": 4.77}, "e31f_C_per_m2": {"r²SCAN+rVV10": -0.77, "r²SCAN": -0.7, "PBEsol": -0.84, "LDA": -0.89}, "thickness_coupling_kt2_percent": {"r²SCAN+rVV10": 3.7, "r²SCAN": 3.3, "PBEsol": 4.1, "LDA": 4.3}, "C33_GPa": {"r²SCAN+rVV10": 270, "r²SCAN": 267, "PBEsol": 251, "LDA": 269}, "C11_GPa": {"r²SCAN+rVV10": 239, "r²SCAN": 236, "PBEsol": 227, "LDA": 242}, "C12_GPa": {"r²SCAN+rVV10": 105, "r²SCAN": 100, "PBEsol": 98, "LDA": 107}, "C13_GPa": {"r²SCAN+rVV10": 94, "r²SCAN": 91, "PBEsol": 91, "LDA": 98}, "C44_GPa": {"r²SCAN+rVV10": 70, "r²SCAN": 71, "PBEsol": 67, "LDA": 70}, "sound_speed_along_c_km_per_s": {"r²SCAN+rVV10": 6.79, "r²SCAN": 6.76, "PBEsol": 6.56, "LDA": 6.71}, "gap_eV": {"r²SCAN+rVV10": 1.6, "r²SCAN": 1.61, "PBEsol": 1.2, "LDA": 1.33, "HSE06": 2.47}, "lattice_constants_A": {"r²SCAN+rVV10": [3.379, 5.256], "r²SCAN": [3.388, 5.271], "PBEsol": [3.382, 5.252], "LDA": [3.351, 5.205]}, "what_explains_them_in_r²SCAN+rVV10": {"c_over_a": 1.556, "mean_u": 0.3861, "least_and_most_buckling_of_a_column_A": [0.13, 0.73], "volume_per_cation_site_A3": 25.99, "density_g_per_cm3": 6.086, "by_element": {"Ga": {"coordination": 3.9, "bond_A": 1.982, "bader_charge_e": 1.62, "born_charge_11_33_e": [2.72, 2.78], "shift_against_N_pm_per_MV_per_cm": 0.32, "shift_against_N_pm_per_percent_of_strain": 0.81}, "La": {"coordination": 4.1, "bond_A": 2.37, "bader_charge_e": 1.87, "born_charge_11_33_e": [3.82, 4.08], "shift_against_N_pm_per_MV_per_cm": 0.67, "shift_against_N_pm_per_percent_of_strain": 2.26}, "N": {"coordination": 3.5, "bond_A": 1.996, "bader_charge_e": -1.66, "born_charge_11_33_e": [-2.91, -3.0]}}, "mean_stress_in_the_plane_GPa": 5.9, "effective_polar_frequency_11_33_per_cm": [438, 413], "ions'_part_of_the_permittivity_33": {"linear": 8.42, "between fields of ±1 MV/cm": 8.42}, "with_the_ions_clamped": {"e33_C_per_m2": -0.88, "C33_GPa": 353}, "ions'_part_of_e33_C_per_m2": {"linear": 2.04, "between strains of ±0.5%": 2.04}}}}, "changes": {"from": "GaN with La on 16.7% of the cation sites, as a (0001) film at 0% biaxial strain", "the wurtzite phase's static permittivity along c": {"r²SCAN+rVV10": 0.31, "r²SCAN": 0.29, "PBEsol": 0.43, "LDA": 0.38, "methods_agree_on_the_sign": "yes"}, "the wurtzite phase's e33, in C/m²": {"r²SCAN+rVV10": 0.24, "r²SCAN": 0.25, "PBEsol": 0.26, "LDA": 0.24, "methods_agree_on_the_sign": "yes"}, "the wurtzite phase's d33 with its plane clamped, in pm/V": {"r²SCAN+rVV10": 1.12, "r²SCAN": 1.14, "PBEsol": 1.3, "LDA": 1.16, "methods_agree_on_the_sign": "yes"}, "the wurtzite phase's thickness coupling kt², in %": {"r²SCAN+rVV10": 1.5, "r²SCAN": 1.4, "PBEsol": 1.6, "LDA": 1.5, "methods_agree_on_the_sign": "yes"}, "the wurtzite phase's C33, in GPa": {"r²SCAN+rVV10": -19, "r²SCAN": -18, "PBEsol": -18, "LDA": -18, "methods_agree_on_the_sign": "yes"}}, "r²SCAN+rVV10_structure_of_the_wurtzite_phase": {"cell_A": [[10.138, 0.0, 0.0], [0.0, 11.706, 0.0], [0.0, 0.0, 10.513]], "fractional_positions": {"Ga": "0.0032 0.0004 0.9992; 0.1597 0.2464 0.9960; 0.9948 0.1599 0.2457; 0.1612 0.4053 0.2425; 0.9906 0.0001 0.5002; 0.1501 0.2513 0.4962; 0.9954 0.1662 0.7481; 0.1614 0.4071 0.7534; 0.0126 0.5063 0.9955; 0.1566 0.7566 0.0037; 0.0056 0.6779 0.2501; 0.1536 0.9266 0.2470; 0.9922 0.4995 0.5092; 0.1498 0.7615 0.5047; 0.9944 0.6695 0.7501; 0.1528 0.9228 0.7562; 0.3256 0.9988 0.0025; 0.4975 0.2530 0.0068; 0.3262 0.1770 0.2428; 0.5089 0.3957 0.2485; 0.5074 0.2425 0.4906; 0.3265 0.1550 0.7535; 0.3287 0.4876 0.0159; 0.4936 0.7538 0.9987; 0.5058 0.9282 0.2545; 0.5139 0.7566 0.5155; 0.4989 0.9197 0.7519; 0.8317 0.2528 0.9896; 0.6718 0.1570 0.2560; 0.6779 0.9956 0.5024; 0.8330 0.2498 0.5079; 0.6681 0.1612 0.7392; 0.8436 0.4222 0.7554; 0.6630 0.4997 0.0013; 0.8498 0.7517 0.9969; 0.8430 0.9203 0.2566; 0.6798 0.5011 0.5155; 0.8355 0.7486 0.5098; 0.6804 0.6751 0.7572; 0.8445 0.9139 0.7466", "La": "0.3320 0.0082 0.4888; 0.5133 0.3929 0.7489; 0.3235 0.6718 0.2414; 0.3261 0.4864 0.4748; 0.3252 0.6738 0.7483; 0.6701 0.0050 0.9912; 0.8505 0.4099 0.2468; 0.6699 0.6770 0.2467", "N": "0.9967 0.0048 0.1867; 0.1532 0.2450 0.1824; 0.9915 0.1625 0.4375; 0.1196 0.4019 0.4248; 0.9966 0.0068 0.6878; 0.1605 0.2430 0.6883; 0.9961 0.1646 0.9353; 0.1658 0.4100 0.9421; 0.0383 0.5238 0.1774; 0.1443 0.7744 0.1844; 0.9961 0.6632 0.4409; 0.1355 0.9132 0.4306; 0.0059 0.5018 0.6973; 0.1311 0.7698 0.6876; 0.0058 0.6658 0.9356; 0.1637 0.9196 0.9446; 0.3289 0.0085 0.2009; 0.5054 0.2339 0.1915; 0.3264 0.2085 0.4243; 0.5375 0.4020 0.4437; 0.3229 0.9917 0.7104; 0.4930 0.2017 0.6690; 0.3311 0.1673 0.9434; 0.4933 0.4175 0.9661; 0.3358 0.4622 0.2059; 0.4950 0.7841 0.1764; 0.3319 0.6967 0.4815; 0.5287 0.9085 0.4395; 0.3164 0.4799 0.6929; 0.5293 0.7640 0.6984; 0.3260 0.6588 0.9845; 0.4726 0.9081 0.9340; 0.6743 0.9970 0.2129; 0.8290 0.2203 0.1740; 0.6746 0.1606 0.4436; 0.8334 0.4153 0.4696; 0.6753 0.9967 0.6997; 0.8320 0.2523 0.6943; 0.6597 0.2016 0.9201; 0.8410 0.4217 0.9494; 0.6498 0.4865 0.1825; 0.8603 0.7669 0.1813; 0.6708 0.6633 0.4691; 0.8356 0.9113 0.4459; 0.6932 0.5153 0.7023; 0.8384 0.7529 0.6950; 0.6700 0.6707 0.9514; 0.8619 0.9058 0.9301"}}, "run_times": ["one phase's search with PET-MAD, and its r²SCAN+rVV10 relaxations in our DFT code (96 atoms): 172 s on 4 vCPUs (AMD EPYC).", "one phase's search with PET-MAD, and its r²SCAN+rVV10 relaxations in our DFT code (96 atoms): 126 s on 8 vCPUs (AMD EPYC).", "one phase's r²SCAN+rVV10 relaxations in our DFT code as a clamped film, with starts and steps from PET-MAD (96 atoms): 131 s on 8 vCPUs (AMD EPYC).", "r²SCAN+rVV10 relaxations and responses to fields and strains, for 1 phase, in our DFT code (96 atoms): 166 s on one H200.", "the phases relaxed again in r²SCAN, in our DFT code, with steps from PET-MAD (96 atoms): 120 s on 8 vCPUs (AMD EPYC).", "r²SCAN relaxations and responses to fields and strains, for 1 phase, in our DFT code (96 atoms): 90 s on one H200.", "the phases relaxed again in PBEsol, in our DFT code, with steps from PET-MAD (96 atoms): 120 s on 8 vCPUs (AMD EPYC).", "PBEsol relaxations and responses to fields and strains, for 1 phase, in our DFT code (96 atoms): 77 s on one H200.", "the phases relaxed again in LDA, in our DFT code, with steps from PET-MAD (96 atoms): 117 s on 8 vCPUs (AMD EPYC).", "LDA relaxations and responses to fields and strains, for 1 phase, in our DFT code (96 atoms): 72 s on one H200.", "HSE06 single points in our DFT code, with a search for lower electronic states (96 atoms): 11 s on one H200."]}